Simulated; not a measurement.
{"formula": "Cs3Rb2KAs2", "space_group": "P3m1", "property": "band gap", "method": {"name": "HSE06, without phonons or spin–orbit coupling, but for the values that name the coupling", "program": "dft", "known_error": "In our tests on 27 semiconductors to which it gave under 1 eV, HSE06 missed the measured gap by 0.2 eV on average."}, "structure": {"cell": {"a": 6.042, "c": 11.003}, "sites": [["Cs", "1a", 0, 0, 0], ["Cs", "1a", 0, 0, 0.3354], ["Cs", "1b", "1/3", "2/3", 0.5059], ["Rb", "1c", "2/3", "1/3", 0.1562], ["Rb", "1c", "2/3", "1/3", 0.6765], ["K", "1b", "1/3", "2/3", 0.8433], ["As", "1a", 0, 0, 0.6739], ["As", "1b", "1/3", "2/3", 0.1603]], "relaxed_in": "r²SCAN+rVV10", "starting_structure": "a calculated one from the Open Quantum Materials Database"}, "values": {"band_gap_eV": 0.47, "gap_type": "indirect", "valence_top_at": "M", "conduction_bottom_at": "Γ", "least_direct_gap_eV": 0.74, "least_direct_gap_at": "Γ", "band_gap_with_spin_orbit_eV": 0.47}, "ground_state": {"method": "r²SCAN+rVV10", "program": "dft", "energy_above_hull_meV_per_atom": 21, "band_gap_eV": 0.2, "magnetic_order": "none"}, "notes_on_the_results": {"notes": ["Spin–orbit coupling doesn't change the gap in r²SCAN on this structure, and so is taken not to change HSE06's."]}, "run_times": {"this_property": ["HSE06 single point with band energies, 2 runs (8 atoms, 75 k-points): 27 s (bands at 4 k-points) and 31 s (bands at 5 k-points) on 16 vCPUs (AMD EPYC).", "r²SCAN single point, 2 runs (8 atoms): 12 s (36 k-points) and 28 s (144 k-points) on 4 vCPUs (Intel Xeon).", "r²SCAN single point with band energies, 3 runs (8 atoms, 75 k-points): from 19 s (bands at 21 k-points) to 44 s (bands at 68 k-points) on 4 vCPUs (Intel Xeon), summing to 84 s.", "r²SCAN+SOC single point with band energies (8 atoms, 75 k-points, with a search for the band edges over many further k-points): 17 s on 16 vCPUs (AMD EPYC).", "Together these used 28 vCPU-minutes.", "Of these, the runs added for a study of the band edges with spin–orbit coupling (methods run: r²SCAN, r²SCAN+SOC) used 13 vCPU-minutes.", "A calculation may also rest on runs that weren't added for it."]}}